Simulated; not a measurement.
{"formula": "MgGa2TeSe3", "space_group": "P1", "property": "Pockels effect", "method": {"name": "r²SCAN perturbation theory for χ⁽²⁾, the Raman tensors and the Born charges, and r²SCAN+rVV10 finite displacements for the vibrations at Γ, in a clamped cell at 0 K and at low optical frequency", "program": "The DFT code, with our own scripts for combining those by Veithen, Gonze and Ghosez's formula", "known_error": "In our tests on ten bulk crystals with gaps over 1.5 eV in r²SCAN, a main entry was typically 16% from the measured one and 0.6 to 1.3 times it, but three or four times off against films of AlN and GaN, and other entries were rougher."}, "notes": ["r is in Voigt's notation, with x along a and y in the plane of a and b. Symmetry gives the entries that aren't listed, and all change sign in the inverted crystal.", "Each largest value is over all polarisations of the light and directions of the field. The field's sense, which isn't given, is the one that makes r positive, and its parts' signs follow that.", "A field E changes the refractive index n by −n³rE/2.", "The electrons' and the ions' parts are given for the six largest entries only.", "The values leave out spin–orbit coupling.", "The remaining notes are on the crystal's structure and ground state.", "The gap in r²SCAN+rVV10 is typically 20 to 30% too narrow, by our tests.", "With spin–orbit coupling a gap in r²SCAN+rVV10 is usually too narrow, so it needn't be nearer the real one than the gap without."], "structure": {"cell": {"a": 5.793, "b": 5.902, "c": 6.788, "alpha": 114.2, "beta": 114.46, "gamma": 91.08}, "sites": [["Mg", "1a", 0, 0, 0], ["Ga", "1a", 0.2162, 0.741, 0.4792], ["Ga", "1a", 0.4719, 0.5121, 0.9875], ["Te", "1a", 0.5948, 0.1405, 0.7038], ["Se", "1a", 0.0963, 0.6036, 0.7213], ["Se", "1a", 0.3761, 0.402, 0.2564], ["Se", "1a", 0.8447, 0.8723, 0.2533]], "relaxed_in": "r²SCAN+rVV10", "starting_structure": "a calculated one from the Open Quantum Materials Database"}, "values": {"largest_r_pm_per_V": 5.43, "largest_n3r_pm_per_V": 89.4, "largest_n3r_over_the_permittivity_along_the_field_pm_per_V": 9.61, "of_the_largest_r": {"light_polarised": "at θ = 52° from z and φ = 146° from x", "field": "at θ = 55° from z and φ = 141° from x", "electrons_part_pm_per_V": 4.65, "ions_part_pm_per_V": 0.79, "clamped_permittivity_along_the_field": 9.34, "vibrations_that_give_most": [{"frequency_cm-1": 78, "part_pm_per_V": 0.53, "kinetic_energy": "58% on Se, 20% on Te and 16% on Ga"}, {"frequency_cm-1": 126, "part_pm_per_V": 0.47, "kinetic_energy": "86% on Se"}, {"frequency_cm-1": 96, "part_pm_per_V": 0.32, "kinetic_energy": "35% on Se, 29% on Ga and 29% on Te"}]}, "r_pm_per_V": {"r41": -3.68, "r52": -3.57, "r63": -3.34, "r23": -1.26, "r11": -1.25, "r53": -1.02, "r51": 0.8, "r42": -0.77, "r13": 0.73, "r31": -0.7, "r43": 0.66, "r32": 0.64, "r22": 0.28, "r21": 0.28, "r33": -0.19, "r12": 0.17, "r61": 0.12, "r62": 0.0}, "electrons_parts_pm_per_V": {"r41": -3.27, "r52": -3.24, "r63": -3.42, "r23": -1.03, "r11": -0.85, "r53": -0.68}, "ions_parts_pm_per_V": {"r41": -0.41, "r52": -0.33, "r63": 0.08, "r23": -0.23, "r11": -0.4, "r53": -0.34}, "refractive_indices_for_light_polarised": {"at θ = 80° from z and φ = −47° from x": 2.496, "at θ = 79° from z and φ = 46° from x": 2.511, "at θ = 15° from z and φ = −179° from x": 2.577}}, "ground_state": {"method": "r²SCAN+rVV10", "program": "dft", "energy_above_hull_meV_per_atom": 23, "magnetic_order": "none"}, "notes_on_the_results": {"notes": ["The electrons' response keeps r²SCAN's own gap, which is about 2.3 eV on its k-mesh, though a mesh can miss the band edges. The cell is clamped, as above its acoustic resonances, so the part that a piezoelectric strain adds is left out.", "The product n³r is largest for about the same light and field as r.", "The ratio of n³r to the clamped permittivity along the field is largest for about the same light and field as r."]}, "run_times": {"this_property": ["r²SCAN DFPT Raman tensors and χ⁽²⁾ with their ground state (7 atoms, 4×4×4 k-mesh, 392-point k-mesh for the density and further k-points of its own for the field's response): 16 min on 16 vCPUs (Intel Xeon).", "r²SCAN+rVV10 finite-difference Γ-point phonons with their ground state (7 atoms, 100 k-points): 3.7 min on 16 vCPUs (Intel Xeon).", "r²SCAN DFPT permittivity and Born charges with their ground state (7 atoms, 100 k-points, further k-points of its own for the field's response): 68 s on 16 vCPUs (AMD EPYC).", "Together these used 5.5 vCPU-hours."]}}